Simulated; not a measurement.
{"formula": "C8H16O6S4Sn", "space_group": "C2/c", "property": "relaxed structure and formation energy", "method": {"name": "r²SCAN+rVV10", "program": "dft", "known_error": "On molecular and organic crystals with hydrogen in our tests, none with a Hubbard U, it put 14 formation energies 0.1 eV per atom below their measured enthalpies, and made volumes 5% too small, on average. Its competing phases and elements may have used any of our builds. Put on one zero, their energies agreed within 0.13 meV per atom in nine of ten, but about one magnetic run in fifty ended in another state."}, "notes": ["The values with spin–orbit coupling rest on a further run, with no atom moved. All the others leave it out.", "The hull is built from a list of measured and predicted phases of these elements, in the same method. Most of those were relaxed by a learned potential and then loosely by DFT, which in a few left the potential's cell as it was.", "The formation energy leaves out zero-point energy, which matters with so much hydrogen.", "The cohesive energy is relative to free atoms, and not to free molecules.", "An organic compound can lie far above the hull and still keep, since its bonds change only over high barriers.", "The groups are judged by their atoms' distances, and leave out bonds to metals.", "A label such as H1 counts that element's sites, in the structure's order.", "Our list of phases has no other structure of this formula, so none was compared.", "In a crystal of molecules, the gap in r²SCAN+rVV10 was typically 35 to 45% narrower than by G₀W₀ in our tests."], "values": {"formation_energy_eV_per_atom": -0.459, "energy_above_hull_meV_per_atom": 171, "cohesive_energy_eV_per_atom": 4.23, "band_gap_eV": 3.81, "gap_is_direct": false, "least_direct_gap_eV": 3.84, "density_g_per_cm3": 2.0, "volume_Å3_per_atom": 10.82, "magnetic_order": "none", "formation_energy_with_spin_orbit_eV_per_atom": -0.459, "band_gap_with_spin_orbit_eV": 3.81, "least_direct_gap_with_spin_orbit_eV": 3.85, "covalent_groups_of_non_metals_per_formula_unit": {"C2H2O2S": 2, "C2H6OS": 2}, "dimensions_of_bonding": 0, "is_polar": false, "nearest_neighbours_Å": {"H–C": 1.09, "C–O": 1.23, "O–S": 1.56, "C–S": 1.78, "Sn–O": 2.08}, "neighbours": {"Sn": "4 O (2 at 2.08 and 2 at 2.17 Å) and 2 S at 2.43 Å [SnO₄S₂ octahedron, angles 79 to 103°; 2 more S at 3.24 Å]", "H1, H2, H3, H4, H5, H6, H7 and H8": "1 C at 1.09 Å", "C1": "2 O at 1.23 and 1.30 Å (123° apart) and 1 C at 1.53 Å", "C2": "2 H at 1.09 Å (108° apart), 1 C at 1.53 Å and 1 S at 1.82 Å (C–C–S 118°)", "C3 and C4": "3 H at 1.09 Å and 1 S at 1.78 Å", "O1": "1 C at 1.30 Å and 1 Sn at 2.08 Å (C–O–Sn 118°)", "O2": "1 C at 1.23 Å", "O3": "1 S at 1.56 Å and 1 Sn at 2.17 Å (S–O–Sn 120°)", "S1": "1 C at 1.82 Å and 1 Sn at 2.43 Å (C–S–Sn 92°)", "S2": "1 O at 1.56 Å and 2 C at 1.78 Å"}, "lowest_mixture_of_other_formulas": [{"formula": "H2O", "space_group": "R-3", "share_of_atoms": 0.514, "formation_energy_eV_per_atom": -1.067, "structure_is_from": "the Materials Project"}, {"formula": "C", "share_of_atoms": 0.2}, {"formula": "CH4", "space_group": "I-43m", "share_of_atoms": 0.143, "formation_energy_eV_per_atom": -0.258, "structure_is_from": "the Materials Project"}, {"formula": "SnS2", "space_group": "P-3m1", "share_of_atoms": 0.086, "formation_energy_eV_per_atom": -0.521, "structure_is_from": "the Materials Project"}, {"formula": "S", "share_of_atoms": 0.057}], "energy_above_that_mixture_meV_per_atom": 171}, "structure": {"cell": {"a": 13.335, "b": 8.088, "c": 14.622, "beta": 106.19}, "sites": [["Sn", "4e", 0, 0.1978, 0.25], ["H", "8f", 0.0997, 0.1525, 0.5342], ["H", "8f", 0.0969, 0.4202, 0.7563], ["H", "8f", 0.13, 0.2186, 0.7211], ["H", "8f", 0.1363, 0.3984, 0.6496], ["H", "8f", 0.1468, 0.2022, 0.0543], ["H", "8f", 0.198, 0.1468, 0.4743], ["H", "8f", 0.2219, 0.3719, 0.9275], ["H", "8f", 0.2551, 0.3305, 0.1137], ["C", "8f", 0.0934, 0.3495, 0.4362], ["C", "8f", 0.1148, 0.1687, 0.4651], ["C", "8f", 0.1458, 0.3509, 0.7213], ["C", "8f", 0.2262, 0.204, 0.1014], ["O", "8f", 0.0375, 0.3861, 0.3508], ["O", "8f", 0.1333, 0.4553, 0.4955], ["O", "8f", 0.1615, 0.2425, 0.2548], ["S", "8f", 0.0413, 0.0101, 0.3853], ["S", "8f", 0.2227, 0.1149, 0.2117]], "relaxed_in": "r²SCAN+rVV10", "before_relaxation": {"source": "a measured one from the Crystallography Open Database", "space_group": "C2/c", "cell": {"a": 13.346, "b": 8.271, "c": 14.905, "beta": 107.12}, "sites": [["Sn", "4e", 0, 0.2069, 0.25], ["H", "8f", 0.0781, 0.1677, 0.5206], ["H", "8f", 0.0987, 0.4022, 0.7458], ["H", "8f", 0.1318, 0.2292, 0.7158], ["H", "8f", 0.1374, 0.3857, 0.6543], ["H", "8f", 0.1588, 0.1928, 0.0571], ["H", "8f", 0.1811, 0.1547, 0.4878], ["H", "8f", 0.2199, 0.3551, 0.9177], ["H", "8f", 0.2469, 0.3178, 0.1124], ["C", "8f", 0.0922, 0.3555, 0.4344], ["C", "8f", 0.105, 0.1784, 0.4657], ["C", "8f", 0.1468, 0.3454, 0.7181], ["C", "8f", 0.2276, 0.2033, 0.1039], ["O", "8f", 0.0409, 0.3905, 0.3484], ["O", "8f", 0.1329, 0.4586, 0.4923], ["O", "8f", 0.1601, 0.2476, 0.2511], ["S", "8f", 0.0431, 0.0225, 0.3818], ["S", "8f", 0.2223, 0.1204, 0.2126]]}}, "measured": ["Measured at 130 K: a = 13.346 Å, b = 8.271 Å, c = 14.905 Å and β = 107.12° (Song, Acta Crystallographica E, 2009; COD 2223945). The relaxed volume is 3.7% smaller. In the measured cell, the relaxed fractional coordinates put every atom but H within 0.16 Å of its measured place, and every H within 0.35 Å. A measured place of H is often rough, above all where it was found with X-rays, which hardly see H and put it too near the atom that it is bonded to."], "notes_on_the_results": {"notes": ["DFT reaches this structure both by itself and after a learned potential has taken the relaxation's first steps. No distortion of lower symmetry was looked for, except any that an order of spins or orbitals brings, so the crystal may be unstable against one.", "The strongest bonds, judged by their lengths, form separate SnH₁₆C₈O₆S₄ groups, and the shortest contact between those is H–H at 2.17 Å. Between atoms other than H it is C–O at 3.19 Å.", "The formation energy is relative to grey Sn, H₂ molecules, graphite, O₂ molecules and orthorhombic S₈.", "No moments survive from a start with parallel spins.", "The band gap is indirect, from the zone-boundary point k = (1, 0, 0) to Γ. The least direct gap lies at Γ. Here k is in the reciprocal axes of the conventional cell."]}, "run_times": {"relaxation_and_ground_state": ["The learned potential PET-MAD, first guess at the structure, which DFT may not use (70 atoms): 42 s on 4 vCPUs (AMD EPYC).", "r²SCAN+rVV10 single point, 3 runs (70 atoms, 15 k-points): from 9 s (spin-polarised) to 12 s on 16 vCPUs, summing to 31 s.", "r²SCAN+rVV10 relaxation, 3 runs (70 atoms): from 15 s (9 k-points, 13 steps) to 33 s (64 k-points, 2 steps) on 16 vCPUs, summing to 73 s.", "r²SCAN+rVV10 single point with band energies, 2 runs (70 atoms, 15 k-points): 10 s (bands at 10 k-points) and 15 s (bands at 50 k-points) on 16 vCPUs.", "r²SCAN+rVV10+SOC single point with band energies (70 atoms, 15 k-points, bands at 10 k-points): 20 s on 16 vCPUs (AMD EPYC).", "Together these used 43 vCPU-minutes."]}}